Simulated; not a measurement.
{"formula": "C10H18O4", "space_group": "P2_1/c", "property": "refractive index and optical absorption", "method": {"name": "r²SCAN+rVV10 by independent particles, moved to HSE06's gap, without excitons, local fields, phonons or spin–orbit coupling", "program": "dft", "known_error": "In our tests on three crystals of molecules or rare-gas atoms the refractive index was 6 to 9% too high, partly because their relaxed cells are denser than the measured ones."}, "notes": ["The onsets rest on HSE06's gap, which is too narrow in such crystals, and leave out excitons, which lower a real edge and so take back much of that error, or reverse it. In our two tests, that gap lay 0.3 and 0.4 eV above the measured edge of absorption.", "Coordinates of k are in the reciprocal axes of the conventional cell.", "The remaining notes are on the crystal's structure and ground state.", "In a crystal of molecules, the gap in r²SCAN+rVV10 was typically 35 to 45% narrower than by G₀W₀ in our tests."], "values": {"refractive_index_at_long_wavelengths": 1.58, "electronic_permittivity": 2.5, "refractive_index_at_589_nm": 1.59, "refractive_index_at_589_nm_by_polarisation": {"at 45° from a": 1.57, "at 39° from c": 1.6, "along b": 1.61}, "birefringence_at_long_wavelengths": 0.042, "birefringence_at_589_nm": 0.045, "abbe_number": 69, "onset_of_direct_absorption_at_1_per_μm_eV": 7.33, "onset_above_band_gap_eV": 0.37, "onset_of_direct_absorption_at_10_per_μm_eV": 8.2, "direct_absorption_at_589_nm_per_μm": 0, "efficiency_of_an_ideal_solar_cell_0.5_μm_thick_by_direct_absorption_percent": 0.0}, "structure": {"cell": {"a": 10.75, "b": 4.937, "c": 9.461, "beta": 95.96}, "sites": [["C", "4e", 0.0281, 0.0455, 0.4333], ["C", "4e", 0.1483, 0.6031, 0.9108], ["C", "4e", 0.2088, 0.5089, 0.7808], ["C", "4e", 0.3214, 0.683, 0.7584], ["C", "4e", 0.3953, 0.5938, 0.6414], ["H", "4e", 0.0406, 0.5156, 0.1597], ["H", "4e", 0.0468, 0.2641, 0.4398], ["H", "4e", 0.1298, 0.6784, 0.4029], ["H", "4e", 0.1413, 0.5148, 0.6858], ["H", "4e", 0.2156, 0.5743, 1.0047], ["H", "4e", 0.2381, 0.2024, 0.2952], ["H", "4e", 0.2947, 0.6056, 0.2368], ["H", "4e", 0.3872, 0.6889, 0.8546], ["H", "4e", 0.4565, 0.185, 0.95], ["O", "4e", 0.3684, 0.1039, 0.065], ["O", "4e", 0.4921, 0.749, 0.1275]], "relaxed_in": "r²SCAN+rVV10", "starting_structure": "a measured one from the Crystallography Open Database"}, "ground_state": {"method": "r²SCAN+rVV10", "program": "dft", "energy_above_hull_meV_per_atom": 78, "magnetic_order": "none"}, "notes_on_the_results": {"notes": ["Every transition is moved up by 1.30 eV, which makes the least direct gap 6.97 eV, as in HSE06. That is also its band gap.", "The transition across r²SCAN+rVV10's least direct gap, at a point near k = (0.5, 0.36, 0), is weak: its Kane energy 2|p|²/m is 0.03 eV, as a mean over polarisations. That is summed over the 2 transitions within about 0.03 eV of the lowest. The first transition at that point whose mean Kane energy is 1 eV or more lies 1.46 eV higher.", "Direct absorption that is under 1 per μm, but can still matter in a thick piece, begins at the least direct gap of 6.97 eV.", "Some polarisation reaches 1 per μm at 7.33 eV, and at 7.51 eV all of them do, a spread of 0.18 eV. The first polarisation lies at 27° from c and the last at 13° from a, 82° apart.", "Up to 14 eV, the mean ε₂, smoothed by 0.1 eV, has peaks of 2.6 at 8.5 eV, 1.7 at 9.1 eV, 2.0 at 10.3 eV and 3.8 at 13.3 eV.", "The remaining notes are on the crystal's structure and ground state.", "Its volume ends 7% smaller than in the measured structure from which it began. The calculation leaves out thermal and zero-point expansion."]}, "run_times": {"this_property": ["HSE06 single point with band energies (64 atoms, 12 k-points, bands at 6 k-points): 44 s on 16 vCPUs (Intel Xeon).", "r²SCAN+rVV10 single point with independent-particle optics (64 atoms, 36 k-points, 18-point k-mesh for the optics, 225 bands, k·p interpolation between the k-points): 49 s on 16 vCPUs (Intel Xeon).", "r²SCAN+rVV10 single point with independent-particle optics (64 atoms, 36 k-points, 1 k-point for the optics, 102 empty bands): 25 s on 16 vCPUs (Intel Xeon).", "Together these used 31 vCPU-minutes."]}}